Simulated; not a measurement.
{"formula": "Ga3AlP4", "space_group": "I-42m", "property": "lattice thermal conductivity", "of": {"temperature_K": 300}, "method": {"name": "the phonons' Boltzmann equation with three-phonon, four-phonon and isotope scattering, and wave-like tunnelling between branches, on forces from r²SCAN", "program": "The DFT code, phono3py 4.13 and FourPhonon 1.3, with our own scripts for the force constants", "known_error": "In our test of r²SCAN near 300 K on 44 crystals that are bonded in three dimensions, it lay typically 13% above single crystals' measured values and 50% above polycrystals', and one in ten was off by a factor of 2."}, "notes": ["Ga and Al are ordered here on sites with like surroundings, over which a real sample may mix them at random. The conductivity is the ordered model's. Scattering by disorder is left out, so the disordered alloy's may be several times lower, above all where it mixes unlike masses.", "The conductivity is a mean over directions, for the perfect lattice as it is at 0 K, whether or not that survives to this temperature.", "The force constants were fitted to the forces in 140 randomly displaced supercells, with Born charges found by perturbation theory with r²SCAN.", "The strongest bonds set the cubic forces' share, which says little of a loosely held atom.", "The carriers' medians are weighted by the heat that each mode carries, and that of the free path needn't be the product of the other two. These medians follow whichever modes still carry the heat, so more scattering can raise them.", "Branches are counted from the lowest at each wavevector.", "The phonons' mesh has 1,210 wavevectors, and a listed mode's share of the heat is that of all its equivalent wavevectors together. The modes nearest Γ also stand for the longer waves that the mesh misses, so their shares, and those of the lowest frequencies, depend on the mesh.", "The grains' walls are taken to scatter every phonon.", "Wavevectors q are in the reciprocal axes of the conventional cell.", "The remaining notes are on the crystal's structure and ground state.", "The gap in r²SCAN is typically 20 to 30% too narrow, by our tests."], "structure": {"cell": {"a": 5.459, "c": 10.918}, "sites": [["Ga", "2a", 0, 0, 0], ["Ga", "4d", 0, 0.5, 0.25], ["Al", "2b", 0, 0, 0.5], ["P", "8i", 0.2503, 0.2503, 0.375]], "relaxed_in": "r²SCAN", "starting_structure": "a calculated one from the Alexandria database"}, "values": {"conductivity_W_per_m_K": 56, "conductivity_by_axis_W_per_m_K": {"a": 56, "b": 56, "c": 57}, "isotopically_pure_conductivity_W_per_m_K": 58, "conductivity_in_100_nm_grains_W_per_m_K": 12, "lattice_thermal_diffusivity_mm2_per_s": 32, "isochoric_heat_capacity_MJ_per_m3_K": 1.75, "heat_carriers": {"median_free_path_nm": 790, "median_speed_km_per_s": 3.4, "median_lifetime_ps": 220, "percent_of_heat_capacity_that_carries_half_the_heat": 0.73}, "frequency_below_which_heat_is_carried_cm-1": {"50%": 55, "90%": 106}, "percent_of_heat_by_frequency_cm-1": {"0 to 40": 26, "40 to 60": 26, "60 to 80": 29, "80 to 100": 8, "100 to 120": 2, "120 to 140": 3, "140 to 160": 2, "over 160": 3}, "percent_of_heat_by_branch": {"1": 40, "2": 28, "3": 23, "4": 1, "5": 1, "6": 1, "7 to 24": 7}, "modes_that_carry_the_most_heat": [{"branch": 3, "at": "q = (1/11, 0, 0)", "equivalent_wavevectors": 4, "frequency_cm-1": 34, "speed_km_per_s": 6.1, "lifetime_ps": 490, "percent_of_heat": 4.8}, {"branch": 3, "at": "q = (1/11, 0, 1/5)", "equivalent_wavevectors": 8, "frequency_cm-1": 55, "speed_km_per_s": 6.4, "lifetime_ps": 220, "percent_of_heat": 4.4}, {"branch": 1, "at": "q = (1/11, 0, 1/5)", "equivalent_wavevectors": 8, "frequency_cm-1": 27, "speed_km_per_s": 3.2, "lifetime_ps": 840, "percent_of_heat": 4.0}, {"branch": 3, "at": "q = (1/11, 1/11, 0)", "equivalent_wavevectors": 4, "frequency_cm-1": 52, "speed_km_per_s": 6.4, "lifetime_ps": 280, "percent_of_heat": 2.6}, {"branch": 3, "at": "q = (0, 0, 1/5)", "equivalent_wavevectors": 2, "frequency_cm-1": 38, "speed_km_per_s": 6.2, "lifetime_ps": 460, "percent_of_heat": 2.6}, {"branch": 3, "at": "q = (1/11, 1/11, 1/5)", "equivalent_wavevectors": 8, "frequency_cm-1": 70, "speed_km_per_s": 6.6, "lifetime_ps": 130, "percent_of_heat": 2.5}, {"branch": 1, "at": "q = (2/11, 1/11, 1/5)", "equivalent_wavevectors": 16, "frequency_cm-1": 47, "speed_km_per_s": 3.4, "lifetime_ps": 300, "percent_of_heat": 2.4}, {"branch": 1, "at": "q = (1/11, 0, 0)", "equivalent_wavevectors": 4, "frequency_cm-1": 23, "speed_km_per_s": 4.2, "lifetime_ps": 510, "percent_of_heat": 2.3}], "heat_capacity_weighted_anharmonic_linewidth_percent_of_frequency": 0.58, "cubic_forces_at_classical_thermal_displacements_percent_of_harmonic": 15, "four_phonon_percent_of_heat_carrying_phonons_scattering": 7, "tunnelling_percent_of_conductivity": 0}, "ground_state": {"method": "r²SCAN", "program": "dft", "energy_above_hull_meV_per_atom": 3, "magnetic_order": "none"}, "notes_on_the_results": {"notes": ["The conductivity would be 8% higher without four-phonon scattering, and 1% lower in the relaxation-time approximation.", "Our own correction for the longest sound waves, which phono3py's mesh samples poorly, gives 14% of the conductivity.", "A separate calculation of its harmonic spectrum, by frozen waves, found no imaginary mode at its own wavevectors."]}, "run_times": {"this_property": ["Drawing of randomly displaced supercells: 1 s on 4 vCPUs (AMD EPYC).", "r²SCAN single point, 70 runs: from 6 s (40 atoms, 9 k-points) to 16 s (40 atoms, 24 k-points) on 16 vCPUs, summing to 9.7 min.", "r²SCAN single point, 74 runs: from 8 s (24 atoms, 9 k-points) to 24 s (32 atoms, 12 k-points) on 4 vCPUs (AMD EPYC), summing to 18 min.", "r²SCAN DFPT permittivity and Born charges with their ground state (8 atoms, 5×5×5 k-mesh, 5×5×5 k-mesh for the density and further k-points of its own for the field's response): 18 s on 16 vCPUs (Intel Xeon).", "phono3py and FourPhonon, phonon Boltzmann transport with three-phonon scattering and randomly sampled four-phonon processes, after a fit of force constants to given forces (8 atoms, 1,210 three-phonon q-points): 3.6 min on 16 vCPUs (Intel Xeon).", "Together these used 4.8 vCPU-hours."]}}